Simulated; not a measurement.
{"material": "NbTe₂ on Si(111)", "family": "metallic compounds on silicon and germanium", "design": {"semiconductor": "Si", "face": "(111)", "contact": "NbTe2"}, "name": "NbTe₂ on Si(111)", "semiconductor": "Si", "semiconductor_face": "(111)", "contact": "NbTe2", "contact_structure": "relaxed from COD 2310357", "contact_space_group": "C2/m", "spin": "none, so any magnetic order is left out", "terminating_element": null, "segregated_element": null, "method": "Periodic cells of alternating semiconductor and contact, each with two interfaces and its own orientation of the contact, which takes the strain. The learned potential PET-MAD chose each cell's endings and arrangement. Our DFT code then relaxed all but the semiconductor's middle in r²SCAN (PAW, 480 eV). A barrier joins r²SCAN's Fermi level to the bulk's HSE06 band edges through the electrostatic potential in that middle, with spin–orbit coupling in the valence edge. It and the interface energy are means of the cell's two interfaces. The interface energy is against the bulk semiconductor and the strained contact, whose strain energy is the learned potential's, at the chemical potentials given, which are in the middle of any range that is left free, and against the pure element for any added atoms. That with no reservoir has each cell at the potentials that favour it least, of those that the two crystals allow. A relaxation has settled once its forces are under 0.12 eV/Å and the next step promises under 0.03 eV, or once they are under 0.35 eV/Å and two steps have gained under 0.03 eV.", "check_against_measurements": {"summary": "This method failed its comparison with measurements on such contacts. Against published barriers of 12 compound contacts on Si and Ge, half of them sputtered nitrides and most with one reading, it was 0.30 eV off (root mean square). The difference between two contacts was 0.36 eV off, which is worse than the 0.26 eV of predicting none, and had the right sign in only 7 of 18 pairs that differ by 0.2 eV or more. Three of the nitrides, including the worst miss, had an amorphous layer at the interface, which the calculation lacks, but it fails without them too. SiGe and interface energies are unchecked. So these values are this method's, and aren't known to be a real contact's.", "properties": {}}, "notes": ["every interface is clean and at 0 K; the search lets the outer 3 to 4 Å of each crystal mix, which for a reactive metal can take up most or all of the contact, as that may be only 11 Å thick", "the search is short and can miss the lowest arrangement, and the barriers have no image lowering or band bending", "the k-mesh is shifted to leave out the zone's centre, so states at a band's very edge aren't sampled; a negative barrier means that the Fermi level lies in the band, and its size is rough", "VASP supplied the band edges' small steps from the k-mesh to the true extrema, and the spin–orbit shift"], "caution": "Some of these results are doubtful; see the notes after them.", "electron_barrier_eV": 0.11, "hole_barrier_eV": 1.01, "hse06_band_gap_eV": 1.12, "interface_energy_J_per_m2": 0.88, "interface_energy_with_no_reservoir_J_per_m2": 0.96, "values_are": "means over the cells", "cells_without_a_result": 0, "barrier_standard_error_eV": 0.11, "barrier_standard_error_is": "from the difference between a cell's two interfaces", "chemical_potentials_against_the_elements_eV": {"Si": 0.0, "Nb": -0.81, "Te": -0.4}, "cells": [{"contact_face": "(20-1)", "contact_strains_percent": [4.1, 2.1], "area_angstrom2": 76.9, "formula": "Nb16Si96Te30", "electron_barrier_eV": 0.08, "hole_barrier_eV": 1.04, "interface_energy_J_per_m2": 0.87, "rough_electron_barriers_at_the_semiconductors_upper_and_lower_faces_from_the_field_in_its_middle_eV": [0.01, 0.15], "k_mesh": [4, 4, 1], "largest_force_eV_per_angstrom": 0.089, "relaxation_settled": true, "thickest_mixed_layer_angstrom": 0.0, "contact_atoms": 46, "contact_atoms_over_3.6_angstrom_from_the_semiconductors": 30, "structure_from_the_learned_potential": {"lattice_angstrom": [[-7.693, 0.0, 0.0], [1.923, -9.993, 0.0], [-1.965, -0.188, 42.352]], "species": ["Te", "Te", "Te", "Te", "Te", "Te", "Nb", "Nb", "Nb", "Nb", "Si", "Si", "Si", "Si", "Si", "Si", "Si", "Si", "Si", "Si", "Si", "Si", "Si", "Si", "Si", "Si", "Si", "Si", "Si", "Si", "Si", "Si", "Si", "Si", "Si", "Si", "Si", "Si", "Si", "Si", "Si", "Si", "Si", "Si", "Si", "Si", "Si", "Si", "Si", "Si", "Si", "Si", "Si", "Si", "Si", "Si", "Si", "Si", "Si", "Si", "Si", "Si", "Si", "Si", "Si", "Si", "Si", "Si", "Si", "Si", "Si", "Si", "Si", "Si", "Si", "Si", "Si", "Si", "Si", "Si", "Si", "Si", "Si", "Si", "Si", "Si", "Si", "Si", "Si", "Si", "Si", "Si", "Si", "Si", "Si", "Si", "Si", "Si", "Si", "Si", "Si", "Si", "Si", "Si", "Si", "Si", "Te", "Te", "Te", "Te", "Te", "Te", "Nb", "Nb", "Nb", "Nb", "Nb", "Nb", "Te", "Te", "Te", "Te", "Te", "Te", "Te", "Te", "Te", "Te", "Te", "Te", "Nb", "Nb", "Nb", "Nb", "Nb", "Nb", "Te", "Te", "Te", "Te", "Te", "Te"], "cartesian_positions_angstrom": [[-5.758, -7.782, -15.088], [-1.906, -7.794, -15.072], [-5.758, -1.158, -14.807], [-1.913, -1.13, -14.083], [-3.85, -4.457, -14.017], [0.029, -4.518, -13.985], [0.021, -7.126, -13.142], [-3.837, -7.122, -13.125], [-2.268, -9.71, -13.088], [-5.402, -9.702, -13.098], [-3.846, -4.395, -11.516], [0.014, -4.426, -11.478], [-5.764, -1.046, -11.363], [-1.909, -1.094, -11.521], [-1.921, -7.758, -11.391], [-5.739, -7.757, -11.385], [-1.918, -3.325, -10.692], [-5.761, -3.314, -10.681], [-1.89, -9.969, -10.517], [-5.782, -9.966, -10.517], [0.013, -6.619, -10.557], [-3.829, -6.569, -10.551], [-5.763, -3.336, -8.304], [-1.92, -3.326, -8.309], [-3.825, -0.016, -8.191], [-7.703, -0.019, -8.19], [0.006, -6.661, -8.218], [-3.838, -6.65, -8.213], [-3.843, -2.25, -7.47], [0.005, -2.253, -7.471], [-1.915, -5.529, -7.466], [-5.765, -5.535, -7.463], [0.006, -8.879, -7.444], [-3.842, -8.886, -7.472], [0.0, -2.221, -5.104], [0.0, -8.883, -5.104], [-3.846, -2.221, -5.104], [-3.846, -8.883, -5.104], [-5.77, -5.552, -5.104], [-1.923, -5.552, -5.104], [-5.77, -1.11, -4.318], [-5.77, -7.773, -4.318], [-1.923, -1.11, -4.318], [-1.923, -7.773, -4.318], [-3.846, -4.442, -4.318], [0.0, -4.442, -4.318], [-5.77, -1.11, -1.963], [-5.77, -7.773, -1.963], [-1.923, -1.11, -1.963], [-1.923, -7.773, -1.963], [-3.846, -4.442, -1.963], [0.0, -4.442, -1.963], [-3.846, 0.0, -1.178], [-3.846, -6.662, -1.178], [0.0, 0.0, -1.178], [0.0, -6.662, -1.178], [-1.923, -3.331, -1.178], [-5.77, -3.331, -1.178], [-3.846, 0.0, 1.178], [-3.846, -6.662, 1.178], [0.0, 0.0, 1.178], [0.0, -6.662, 1.178], [-1.923, -3.331, 1.178], [-5.77, -3.331, 1.178], [0.0, -8.883, 1.963], [-1.923, -5.552, 1.963], [-3.846, -8.883, 1.963], [-5.77, -5.552, 1.963], [0.0, -2.221, 1.963], [-3.846, -2.221, 1.963], [0.0, -8.883, 4.318], [-1.923, -5.552, 4.318], [-3.846, -8.883, 4.318], [-5.77, -5.552, 4.318], [0.0, -2.221, 4.318], [-3.846, -2.221, 4.318], [-5.77, -7.773, 5.104], [0.0, -4.442, 5.104], [-1.923, -7.773, 5.104], [-3.846, -4.442, 5.104], [-5.77, -1.11, 5.104], [-1.923, -1.11, 5.104], [-3.858, -4.458, 7.451], [-0.0, -4.439, 7.465], [-5.768, -7.772, 7.446], [-1.93, -7.774, 7.481], [-1.938, -1.093, 7.458], [-5.772, -1.126, 7.464], [-1.947, -3.32, 8.197], [-5.76, -3.35, 8.265], [-3.865, -6.67, 8.267], [0.014, -6.663, 8.24], [-5.767, -9.987, 8.223], [-1.945, -9.998, 8.269], [-1.984, -3.296, 10.542], [-5.734, -3.378, 10.643], [0.054, -6.655, 10.606], [-3.907, -6.677, 10.645], [-5.76, -9.956, 10.581], [-1.976, -10.01, 10.648], [-0.006, -2.225, 11.154], [-1.925, -5.543, 11.153], [-5.772, -5.556, 11.557], [-3.861, -2.222, 11.481], [-0.025, -8.894, 11.296], [-3.871, -8.876, 11.474], [-0.026, -2.264, 13.687], [-1.796, -5.477, 13.686], [-5.679, -5.538, 14.212], [-3.92, -2.161, 14.11], [-0.095, -8.995, 13.871], [-3.818, -8.791, 14.1], [-0.249, -4.253, 15.599], [-3.31, -4.42, 15.65], [-1.623, -1.234, 15.613], [-6.247, -1.132, 15.617], [-1.589, -7.393, 15.568], [-6.058, -8.077, 15.687], [-3.909, 0.065, 16.933], [-5.855, -10.006, 17.599], [-1.855, -3.24, 17.616], [-5.644, -3.353, 17.15], [0.12, -6.499, 17.449], [-3.835, -6.714, 17.142], [-3.776, -8.842, 20.556], [0.028, -8.78, 20.714], [-3.838, -2.0, 20.584], [0.015, -1.932, 20.776], [-5.719, -5.421, 21.075], [-1.884, -5.402, 21.213], [-5.581, -8.058, 22.467], [-1.985, -8.091, 22.497], [-5.583, -0.948, 22.542], [-2.121, -0.982, 22.539], [-3.91, -3.819, 22.57], [0.16, -3.865, 22.588], [-3.815, -6.459, 23.938], [0.065, -6.537, 23.836], [0.013, 0.004, 24.282], [-3.822, 0.089, 24.499], [-5.721, -3.085, 24.505], [-1.894, -3.159, 24.373]]}, "structure_relaxed_in_r2scan": {"lattice_angstrom": [[-7.693, 0.0, 0.0], [1.923, -9.993, 0.0], [-2.037, -0.297, 42.338]], "species": ["Te", "Te", "Te", "Te", "Te", "Te", "Nb", "Nb", "Nb", "Nb", "Si", "Si", "Si", "Si", "Si", "Si", "Si", "Si", "Si", "Si", "Si", "Si", "Si", "Si", "Si", "Si", "Si", "Si", "Si", "Si", "Si", "Si", "Si", "Si", "Si", "Si", "Si", "Si", "Si", "Si", "Si", "Si", "Si", "Si", "Si", "Si", "Si", "Si", "Si", "Si", "Si", "Si", "Si", "Si", "Si", "Si", "Si", "Si", "Si", "Si", "Si", "Si", "Si", "Si", "Si", "Si", "Si", "Si", "Si", "Si", "Si", "Si", "Si", "Si", "Si", "Si", "Si", "Si", "Si", "Si", "Si", "Si", "Si", "Si", "Si", "Si", "Si", "Si", "Si", "Si", "Si", "Si", "Si", "Si", "Si", "Si", "Si", "Si", "Si", "Si", "Si", "Si", "Si", "Si", "Si", "Si", "Te", "Te", "Te", "Te", "Te", "Te", "Nb", "Nb", "Nb", "Nb", "Nb", "Nb", "Te", "Te", "Te", "Te", "Te", "Te", "Te", "Te", "Te", "Te", "Te", "Te", "Nb", "Nb", "Nb", "Nb", "Nb", "Nb", "Te", "Te", "Te", "Te", "Te", "Te"], "cartesian_positions_angstrom": [[-5.742, -7.815, -14.944], [-1.941, -7.808, -14.942], [-5.762, -1.192, -14.683], [-1.916, -1.238, -14.131], [-3.863, -4.514, -14.053], [0.031, -4.541, -14.039], [0.007, -7.077, -13.019], [-3.847, -7.054, -13.036], [-2.156, -9.788, -13.024], [-5.525, -9.792, -13.024], [-3.85, -4.476, -11.543], [0.011, -4.467, -11.527], [-5.765, -1.103, -11.388], [-1.918, -1.126, -11.536], [-1.93, -7.796, -11.367], [-5.756, -7.798, -11.361], [-1.925, -3.368, -10.731], [-5.76, -3.361, -10.731], [-1.939, -10.025, -10.498], [-5.743, -10.027, -10.495], [-0.004, -6.661, -10.529], [-3.844, -6.678, -10.511], [-5.766, -3.326, -8.344], [-1.92, -3.329, -8.338], [-3.82, -0.023, -8.192], [-7.716, -0.025, -8.189], [0.005, -6.651, -8.199], [-3.847, -6.651, -8.193], [-3.843, -2.258, -7.477], [0.002, -2.26, -7.476], [-1.922, -5.521, -7.464], [-5.766, -5.514, -7.461], [0.002, -8.876, -7.439], [-3.845, -8.895, -7.471], [0.0, -2.221, -5.104], [0.0, -8.883, -5.104], [-3.846, -2.221, -5.104], [-3.846, -8.883, -5.104], [-5.77, -5.552, -5.104], [-1.923, -5.552, -5.104], [-5.77, -1.11, -4.318], [-5.77, -7.773, -4.318], [-1.923, -1.11, -4.318], [-1.923, -7.773, -4.318], [-3.846, -4.442, -4.318], [0.0, -4.442, -4.318], [-5.77, -1.11, -1.963], [-5.77, -7.773, -1.963], [-1.923, -1.11, -1.963], [-1.923, -7.773, -1.963], [-3.846, -4.442, -1.963], [0.0, -4.442, -1.963], [-3.846, 0.0, -1.178], [-3.846, -6.662, -1.178], [0.0, 0.0, -1.178], [0.0, -6.662, -1.178], [-1.923, -3.331, -1.178], [-5.77, -3.331, -1.178], [-3.846, 0.0, 1.178], [-3.846, -6.662, 1.178], [0.0, 0.0, 1.178], [0.0, -6.662, 1.178], [-1.923, -3.331, 1.178], [-5.77, -3.331, 1.178], [0.0, -8.883, 1.963], [-1.923, -5.552, 1.963], [-3.846, -8.883, 1.963], [-5.77, -5.552, 1.963], [0.0, -2.221, 1.963], [-3.846, -2.221, 1.963], [0.0, -8.883, 4.318], [-1.923, -5.552, 4.318], [-3.846, -8.883, 4.318], [-5.77, -5.552, 4.318], [0.0, -2.221, 4.318], [-3.846, -2.221, 4.318], [-5.77, -7.773, 5.104], [0.0, -4.442, 5.104], [-1.923, -7.773, 5.104], [-3.846, -4.442, 5.104], [-5.77, -1.11, 5.104], [-1.923, -1.11, 5.104], [-3.856, -4.449, 7.449], [0.003, -4.431, 7.468], [-5.765, -7.766, 7.443], [-1.93, -7.765, 7.483], [-1.941, -1.085, 7.455], [-5.773, -1.118, 7.464], [-1.947, -3.31, 8.2], [-5.755, -3.34, 8.276], [-3.866, -6.657, 8.275], [0.018, -6.656, 8.251], [-5.771, -9.98, 8.227], [-1.949, -9.989, 8.276], [-1.974, -3.293, 10.542], [-5.725, -3.366, 10.655], [0.048, -6.649, 10.614], [-3.914, -6.666, 10.648], [-5.762, -9.955, 10.579], [-1.981, -9.992, 10.647], [0.001, -2.22, 11.189], [-1.932, -5.54, 11.186], [-5.781, -5.547, 11.586], [-3.844, -2.202, 11.494], [-0.025, -8.89, 11.327], [-3.884, -8.865, 11.491], [-0.098, -2.204, 13.722], [-1.833, -5.468, 13.721], [-5.708, -5.5, 14.23], [-3.955, -2.125, 14.128], [-0.126, -8.915, 13.906], [-3.863, -8.769, 14.136], [-0.314, -4.18, 15.612], [-3.299, -4.345, 15.685], [-1.671, -1.126, 15.659], [-6.313, -1.08, 15.673], [-1.666, -7.35, 15.624], [-6.084, -8.05, 15.731], [-3.968, 0.11, 17.001], [-5.886, -9.959, 17.676], [-1.868, -3.176, 17.661], [-5.684, -3.311, 17.16], [0.073, -6.453, 17.48], [-3.875, -6.656, 17.18], [-3.945, -8.718, 20.682], [-0.152, -8.726, 20.69], [-3.998, -1.969, 20.517], [-0.122, -1.819, 20.872], [-5.911, -5.289, 21.138], [-2.044, -5.335, 21.131], [-5.889, -7.934, 22.537], [-2.054, -7.959, 22.564], [-5.498, -0.86, 22.569], [-2.45, -0.884, 22.56], [-3.969, -3.758, 22.558], [-0.157, -3.785, 22.61], [-3.979, -6.379, 23.996], [-0.115, -6.418, 24.011], [-0.122, 0.097, 24.289], [-3.965, 0.242, 24.607], [-5.874, -2.997, 24.462], [-2.086, -2.998, 24.481]]}}, {"contact_face": "(20-1)", "contact_strains_percent": [4.1, 2.1], "area_angstrom2": 76.9, "formula": "Nb16Si96Te30", "electron_barrier_eV": 0.14, "hole_barrier_eV": 0.98, "interface_energy_J_per_m2": 0.88, "rough_electron_barriers_at_the_semiconductors_upper_and_lower_faces_from_the_field_in_its_middle_eV": [-0.08, 0.35], "k_mesh": [4, 4, 1], "largest_force_eV_per_angstrom": 0.266, "relaxation_settled": false, "thickest_mixed_layer_angstrom": 0.0, "contact_atoms": 46, "contact_atoms_over_3.6_angstrom_from_the_semiconductors": 32, "structure_from_the_learned_potential": {"lattice_angstrom": [[-7.693, 0.0, 0.0], [1.923, -9.993, 0.0], [3.907, -0.451, 42.227]], "species": ["Te", "Te", "Te", "Te", "Te", "Te", "Nb", "Nb", "Nb", "Nb", "Si", "Si", "Si", "Si", "Si", "Si", "Si", "Si", "Si", "Si", "Si", "Si", "Si", "Si", "Si", "Si", "Si", "Si", "Si", "Si", "Si", "Si", "Si", "Si", "Si", "Si", "Si", "Si", "Si", "Si", "Si", "Si", "Si", "Si", "Si", "Si", "Si", "Si", "Si", "Si", "Si", "Si", "Si", "Si", "Si", "Si", "Si", "Si", "Si", "Si", "Si", "Si", "Si", "Si", "Si", "Si", "Si", "Si", "Si", "Si", "Si", "Si", "Si", "Si", "Si", "Si", "Si", "Si", "Si", "Si", "Si", "Si", "Si", "Si", "Si", "Si", "Si", "Si", "Si", "Si", "Si", "Si", "Si", "Si", "Si", "Si", "Si", "Si", "Si", "Si", "Si", "Si", "Si", "Si", "Si", "Si", "Te", "Te", "Te", "Te", "Te", "Te", "Nb", "Nb", "Nb", "Nb", "Nb", "Nb", "Te", "Te", "Te", "Te", "Te", "Te", "Te", "Te", "Te", "Te", "Te", "Te", "Nb", "Nb", "Nb", "Nb", "Nb", "Nb", "Te", "Te", "Te", "Te", "Te", "Te"], "cartesian_positions_angstrom": [[-5.75, -5.643, -14.981], [-1.93, -5.77, -14.87], [-3.833, -2.104, -14.452], [0.001, -2.406, -14.414], [0.468, -9.066, -13.996], [-4.283, -9.068, -13.982], [0.139, -6.444, -13.01], [-3.965, -6.411, -12.995], [-2.075, -3.654, -13.048], [-5.618, -3.644, -13.022], [-1.909, -7.729, -11.564], [-1.893, -1.029, -11.78], [-5.788, -1.015, -11.797], [-5.768, -7.713, -11.414], [0.01, -4.403, -11.388], [-3.845, -4.457, -11.265], [0.007, -0.021, -10.731], [-3.839, 0.002, -10.828], [-0.044, -6.628, -10.461], [-3.789, -6.694, -10.445], [-1.893, -3.179, -10.529], [-5.785, -3.172, -10.518], [-7.688, -0.012, -8.342], [-1.919, -9.997, -8.4], [0.006, -6.68, -8.166], [-3.839, -6.692, -8.15], [-1.916, -3.315, -8.207], [-5.766, -3.308, -8.2], [-0.002, -8.932, -7.489], [-3.835, -8.941, -7.48], [-3.839, -2.179, -7.471], [0.002, -2.192, -7.453], [-5.762, -5.543, -7.453], [-1.918, -5.546, -7.445], [0.0, -2.221, -5.104], [0.0, -8.883, -5.104], [-3.846, -2.221, -5.104], [-3.846, -8.883, -5.104], [-5.77, -5.552, -5.104], [-1.923, -5.552, -5.104], [-5.77, -1.11, -4.318], [-5.77, -7.773, -4.318], [-1.923, -1.11, -4.318], [-1.923, -7.773, -4.318], [-3.846, -4.442, -4.318], [0.0, -4.442, -4.318], [-5.77, -1.11, -1.963], [-5.77, -7.773, -1.963], [-1.923, -1.11, -1.963], [-1.923, -7.773, -1.963], [-3.846, -4.442, -1.963], [0.0, -4.442, -1.963], [-3.846, 0.0, -1.178], [-3.846, -6.662, -1.178], [0.0, 0.0, -1.178], [0.0, -6.662, -1.178], [-1.923, -3.331, -1.178], [-5.77, -3.331, -1.178], [-3.846, 0.0, 1.178], [-3.846, -6.662, 1.178], [0.0, 0.0, 1.178], [0.0, -6.662, 1.178], [-1.923, -3.331, 1.178], [-5.77, -3.331, 1.178], [0.0, -8.883, 1.963], [-1.923, -5.552, 1.963], [-3.846, -8.883, 1.963], [-5.77, -5.552, 1.963], [0.0, -2.221, 1.963], [-3.846, -2.221, 1.963], [0.0, -8.883, 4.318], [-1.923, -5.552, 4.318], [-3.846, -8.883, 4.318], [-5.77, -5.552, 4.318], [0.0, -2.221, 4.318], [-3.846, -2.221, 4.318], [-5.77, -7.773, 5.104], [0.0, -4.442, 5.104], [-1.923, -7.773, 5.104], [-3.846, -4.442, 5.104], [-5.77, -1.11, 5.104], [-1.923, -1.11, 5.104], [-1.921, -1.122, 7.444], [-5.778, -1.126, 7.467], [-0.004, -4.458, 7.461], [-1.926, -7.75, 7.466], [-3.858, -4.432, 7.464], [-5.782, -7.773, 7.467], [-1.916, -9.985, 8.182], [-0.013, -0.01, 8.232], [-1.917, -3.34, 8.241], [-3.867, -6.646, 8.244], [-5.792, -3.351, 8.27], [0.003, -6.664, 8.294], [-1.891, -9.974, 10.519], [-0.038, -0.026, 10.591], [-5.822, -3.386, 10.648], [-3.895, -6.615, 10.608], [-1.893, -3.34, 10.606], [0.018, -6.654, 10.686], [-3.85, -8.882, 11.156], [-3.867, -2.222, 11.168], [-0.003, -8.887, 11.407], [-0.004, -2.212, 11.449], [-1.945, -5.562, 11.366], [-5.778, -5.564, 11.581], [-3.759, -8.874, 13.698], [-3.932, -2.066, 13.712], [0.092, -9.021, 14.015], [-0.049, -2.269, 14.069], [-1.992, -5.472, 13.963], [-5.807, -5.592, 14.25], [-2.128, -9.991, 15.618], [-5.275, -9.945, 15.64], [-5.543, -2.951, 15.653], [-2.386, -3.124, 15.626], [-3.575, -7.026, 15.647], [-0.416, -6.922, 15.662], [-0.091, -4.39, 16.972], [-3.944, -4.57, 17.292], [-5.703, -1.092, 17.637], [-1.809, -1.003, 17.194], [-5.803, -7.753, 17.261], [-1.944, -7.938, 17.654], [-1.903, -5.589, 20.648], [-5.736, -5.542, 20.51], [-3.804, -2.385, 20.595], [0.024, -2.443, 20.664], [0.048, -8.936, 21.055], [-3.84, -8.979, 21.158], [0.134, -6.28, 22.426], [-3.926, -6.292, 22.434], [-1.974, -3.396, 22.497], [-5.648, -3.434, 22.489], [-3.726, -0.529, 22.536], [-0.085, -0.546, 22.54], [-1.88, -7.841, 23.788], [-5.759, -7.89, 23.892], [0.044, -4.393, 24.313], [-3.819, -4.445, 24.388], [-1.913, -1.277, 24.462], [-5.737, -1.226, 24.326]]}, "structure_relaxed_in_r2scan": {"lattice_angstrom": [[-7.693, 0.0, 0.0], [1.923, -9.993, 0.0], [3.719, -0.518, 42.314]], "species": ["Te", "Te", "Te", "Te", "Te", "Te", "Nb", "Nb", "Nb", "Nb", "Si", "Si", "Si", "Si", "Si", "Si", "Si", "Si", "Si", "Si", "Si", "Si", "Si", "Si", "Si", "Si", "Si", "Si", "Si", "Si", "Si", "Si", "Si", "Si", "Si", "Si", "Si", "Si", "Si", "Si", "Si", "Si", "Si", "Si", "Si", "Si", "Si", "Si", "Si", "Si", "Si", "Si", "Si", "Si", "Si", "Si", "Si", "Si", "Si", "Si", "Si", "Si", "Si", "Si", "Si", "Si", "Si", "Si", "Si", "Si", "Si", "Si", "Si", "Si", "Si", "Si", "Si", "Si", "Si", "Si", "Si", "Si", "Si", "Si", "Si", "Si", "Si", "Si", "Si", "Si", "Si", "Si", "Si", "Si", "Si", "Si", "Si", "Si", "Si", "Si", "Si", "Si", "Si", "Si", "Si", "Si", "Te", "Te", "Te", "Te", "Te", "Te", "Nb", "Nb", "Nb", "Nb", "Nb", "Nb", "Te", "Te", "Te", "Te", "Te", "Te", "Te", "Te", "Te", "Te", "Te", "Te", "Nb", "Nb", "Nb", "Nb", "Nb", "Nb", "Te", "Te", "Te", "Te", "Te", "Te"], "cartesian_positions_angstrom": [[-5.765, -5.71, -14.931], [-1.958, -5.872, -14.885], [-3.856, -2.12, -14.453], [-0.069, -2.38, -14.097], [0.413, -9.043, -13.924], [-4.264, -9.067, -13.936], [0.072, -6.426, -12.987], [-3.942, -6.405, -12.92], [-2.239, -3.815, -13.018], [-5.526, -3.736, -12.967], [-1.921, -7.7, -11.487], [-1.871, -1.035, -11.798], [-5.773, -0.991, -11.819], [-5.799, -7.716, -11.445], [-0.022, -4.412, -11.473], [-3.862, -4.532, -11.137], [0.014, -0.017, -10.737], [-3.823, 0.017, -10.847], [-0.067, -6.616, -10.44], [-3.818, -6.745, -10.38], [-1.897, -3.216, -10.565], [-5.798, -3.207, -10.541], [-7.691, -0.006, -8.35], [-1.916, -9.992, -8.417], [0.01, -6.677, -8.146], [-3.849, -6.707, -8.102], [-1.918, -3.315, -8.233], [-5.774, -3.294, -8.216], [-0.003, -8.932, -7.489], [-3.836, -8.954, -7.468], [-3.838, -2.174, -7.482], [-0.007, -2.188, -7.454], [-5.766, -5.531, -7.446], [-1.92, -5.543, -7.444], [0.0, -2.221, -5.104], [0.0, -8.883, -5.104], [-3.846, -2.221, -5.104], [-3.846, -8.883, -5.104], [-5.77, -5.552, -5.104], [-1.923, -5.552, -5.104], [-5.77, -1.11, -4.318], [-5.77, -7.773, -4.318], [-1.923, -1.11, -4.318], [-1.923, -7.773, -4.318], [-3.846, -4.442, -4.318], [0.0, -4.442, -4.318], [-5.77, -1.11, -1.963], [-5.77, -7.773, -1.963], [-1.923, -1.11, -1.963], [-1.923, -7.773, -1.963], [-3.846, -4.442, -1.963], [0.0, -4.442, -1.963], [-3.846, 0.0, -1.178], [-3.846, -6.662, -1.178], [0.0, 0.0, -1.178], [0.0, -6.662, -1.178], [-1.923, -3.331, -1.178], [-5.77, -3.331, -1.178], [-3.846, 0.0, 1.178], [-3.846, -6.662, 1.178], [0.0, 0.0, 1.178], [0.0, -6.662, 1.178], [-1.923, -3.331, 1.178], [-5.77, -3.331, 1.178], [0.0, -8.883, 1.963], [-1.923, -5.552, 1.963], [-3.846, -8.883, 1.963], [-5.77, -5.552, 1.963], [0.0, -2.221, 1.963], [-3.846, -2.221, 1.963], [0.0, -8.883, 4.318], [-1.923, -5.552, 4.318], [-3.846, -8.883, 4.318], [-5.77, -5.552, 4.318], [0.0, -2.221, 4.318], [-3.846, -2.221, 4.318], [-5.77, -7.773, 5.104], [0.0, -4.442, 5.104], [-1.923, -7.773, 5.104], [-3.846, -4.442, 5.104], [-5.77, -1.11, 5.104], [-1.923, -1.11, 5.104], [-1.923, -1.109, 7.445], [-5.776, -1.114, 7.481], [0.007, -4.452, 7.467], [-1.926, -7.754, 7.474], [-3.849, -4.43, 7.46], [-5.78, -7.785, 7.453], [-1.913, -9.983, 8.214], [-0.02, -0.006, 8.252], [-1.913, -3.322, 8.228], [-3.879, -6.647, 8.217], [-5.773, -3.342, 8.266], [0.017, -6.669, 8.269], [-1.891, -9.978, 10.563], [-0.058, -0.015, 10.619], [-5.788, -3.37, 10.636], [-3.928, -6.621, 10.567], [-1.894, -3.302, 10.586], [0.05, -6.676, 10.644], [-3.86, -8.876, 11.175], [-3.858, -2.214, 11.297], [-0.02, -8.877, 11.497], [0.026, -2.218, 11.448], [-1.938, -5.569, 11.186], [-5.787, -5.542, 11.589], [-3.782, -8.852, 13.715], [-3.744, -2.142, 13.876], [0.092, -8.931, 14.14], [-0.035, -2.278, 14.077], [-2.049, -5.591, 13.73], [-5.843, -5.525, 14.249], [-2.202, -9.99, 15.633], [-5.253, -10.02, 15.65], [-5.549, -2.884, 15.703], [-2.198, -3.687, 15.61], [-3.559, -6.886, 15.625], [-0.555, -6.68, 15.685], [0.001, -4.37, 17.168], [-3.978, -4.564, 17.403], [-5.671, -1.019, 17.72], [-1.829, -1.17, 17.013], [-5.878, -7.774, 17.177], [-1.98, -7.908, 17.646], [-2.018, -5.566, 20.647], [-5.907, -5.589, 20.639], [-3.939, -2.496, 20.806], [-0.131, -2.33, 20.487], [-0.109, -8.989, 21.124], [-3.947, -9.018, 21.147], [-0.108, -6.354, 22.512], [-3.952, -6.347, 22.503], [-1.634, -3.438, 22.548], [-6.288, -3.46, 22.518], [-3.924, -0.556, 22.574], [-0.113, -0.59, 22.564], [-2.048, -7.901, 23.947], [-5.868, -7.927, 23.928], [-0.102, -4.578, 24.573], [-3.963, -4.417, 24.29], [-2.005, -1.336, 24.467], [-5.886, -1.344, 24.443]]}}], "notes_on_the_results": {"notes": ["the relaxation of cell 2 stopped before it had settled, so those values aren't a fully relaxed interface's", "at electron barriers under 0.11 eV the Fermi level is inside r²SCAN's own conduction band, whose electrons may hold the barrier up", "the search could add or remove atoms at the chemical potentials given, as if from a reservoir, and the interface energy includes what that gained; had the two crystals been their only source, with pure elements left over, the same cells would give 0.96 J/m², or less if those elements reacted in turn"]}, "run_times": ["structure search with the learned potential PET-MAD, 2 runs (142 atoms): 575 to 948 s each on 16 vCPUs (AMD EPYC).", "r²SCAN relaxation in our DFT code, 2 runs (142 atoms): 508 to 1,097 s each on 16 vCPUs (AMD EPYC, Intel Xeon).", "r²SCAN single point in our DFT code (142 atoms): 1,416 s on 16 vCPUs (Intel Xeon).", "r²SCAN single point in our DFT code (142 atoms): 141 s on 16 vCPUs (AMD EPYC)."]}